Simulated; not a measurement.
{"film": "amorphous In–Ga–Zn oxide (In:Ga:Zn = 5:1:6)", "defect": "one added F", "method": "Plane-wave PAW DFT in our DFT code, at the one k-point (¼, ¼, ¼) and at the film's own fixed lattice. r²SCAN found the structures, with the middle of a smooth cutoff at 330 eV in the searches and then at 540 eV. HSE06, DD-PBE0 and HISS are single points at those structures, at 510 eV. DD-PBE0 has 1/ε∞ = 0.256 of exact exchange, by the film's calculated ε∞, and HISS is a double range-separated hybrid. An even number of electrons was relaxed without spin, and then tested for a lower magnetic state in r²SCAN, but not in the hybrids. \"HSE06, relaxed\" is no single point, but has each structure converged again in HSE06. At each charge DFT relaxed starting structures about the site. Where a first round of those gave a form of the wanted sort, with an even number of electrons, a learned potential proposed more. The lowest form of that sort was taken, which needn't be the lowest in the cell. Where hops were searched, it then settled, step by step, into any lower minimum that it reaches with its charge kept, either over less than 0.2 eV or, if that minimum is no hop away, by a way no higher than its lowest hop. The film wasn't annealed about it. Only the ion F⁻ was searched, between the film's atoms or in the place of an O that it pushes out. The first starts lay within about 3.5 Å of the chosen O, and were followed wherever they relaxed to. A formation energy has the Fermi level at the same method's conduction edge, counts F from ½F₂ at rest, and has Kumagai and Oba's correction for a charge's images. A site that has no such form, as one that traps nothing, has no value. Two sites that lead to one form count once. Each quantity is over the sites that have it in all the methods shown, if there are at least four, and a method that lacks over a fifth of its sites isn't shown. Any groups are by the metals about the defect's anion, or for a level or a filling about the O that was taken out.", "film's_making": "The film is modelled by 7 cubic, periodic and stoichiometric cells of 162 atoms, with no surface and no hydrogen of their own. A learned potential cooled each from a melt, at 10 K/ps from 1,900 to 700 K, at no pressure. 1 more of this film's cells was dropped for beginning to crystallise. r²SCAN relaxed the cells to zero pressure, though a cube keeps a shear stress of about 1 GPa, and aged them: it put a vacancy (neutral, and +2) or a proton at each O, or a hydride beside each metal atom, relaxed, undid that and relaxed again, and kept any form that was over 0.04 eV lower with no O–O or metal–metal bond. A wider search can still find lower ones. A sputtered or ALD film isn't made so, and its structure may differ.", "known_errors": {"levels": "At 30 sites of ten such defects in three compositions, r²SCAN's search was repeated with up to twice the starts and other random shakes. Of their 55 forms, 51 kept their energy within 0.05 eV. The other four differed by 0.3 to 0.5 eV (20 to 35% of r²SCAN's mean gap), two each way, so a search can miss a lower form. In cells four times as large, relaxed again in r²SCAN at the lower cutoff and with no new search, 55 formation energies moved by 0.13 eV, and 39 levels by 0.12 (root mean squares; both about 9% of that gap). Those of charged added O, of two holes and of two trapped electrons moved by up to 0.5. At the same structures, 16 r²SCAN levels differed in VASP by 0.04 eV, and 47 formation energies by 0.08 (root mean squares; 3 and 6% of that gap)."}, "lab_check": {"levels": "No energy or level of this defect in an amorphous film was compared with a measurement, so those and their trends with composition are unchecked. In crystals, the enthalpies of making ZnF₂ and GaF₃ from their metals' oxides and F₂, with O₂ given off, were compared with measured ones, at 298 K and with r²SCAN's harmonic modes. HSE06's were 2.5% off (0.05 eV for each F; a root mean square), within our bar of 0.2 eV, r²SCAN's and DD-PBE0's 3%, and HISS's 6%. HSE06's gap of amorphous InGaZnO₄ is 21% under measured ones, and DD-PBE0's and HISS's are 8 to 9% over."}, "density_g/cm³": 6.14, "sites": "14 in 7 cells, each an O that was chosen at random, apart from its cell's others", "of_which_had_their_hops_searched,_and_so_could_settle_lower": 14, "mean_gap_eV": {"r²SCAN": 1.08, "HSE06": 2.17, "DD-PBE0": 2.91, "HISS": 3.06, "HSE06, relaxed": 2.23}, "the formation energy at charge −1, in eV": {"sites": 13, "mean": {"r²SCAN": -2.99, "HSE06": -2.93, "DD-PBE0": -3.28, "HISS": -3.58, "HSE06, relaxed": -2.96}, "standard_deviation": {"r²SCAN": 0.27, "HSE06": 0.29, "DD-PBE0": 0.29, "HISS": 0.34, "HSE06, relaxed": 0.28}, "least": {"r²SCAN": -3.3, "HSE06": -3.41, "DD-PBE0": -3.76, "HISS": -4.28, "HSE06, relaxed": -3.44}, "most": {"r²SCAN": -2.29, "HSE06": -2.2, "DD-PBE0": -2.55, "HISS": -2.84, "HSE06, relaxed": -2.24}, "HSE06's_mean_by_the_metals": {"InGaZn": "-2.71 at 3 sites", "InZn": "-2.90 at 3 sites", "Zn2": "-2.90 at 3 sites"}}}